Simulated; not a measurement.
{"formula": "InSiTe3", "space_group": "C2/m", "property": "point defect", "of": {"defect": "Se on Te's site", "site": ["Te", "8j", 0.2449, 0.1696, 0.7413]}, "method": {"name": "HSE06 supercell at one k-point, with the atoms held where r²SCAN+rVV10 left them after a search in PBEsol, and corrected for its size", "program": "VASP 6.6.1, with our DFT code for the band gap and the permittivities, and pydefect 0.10.1 for the correction"}, "notes": ["Charges from +2 to −2 were calculated, in a supercell of 50 atoms whose images lie 11.9 Å apart. There, at one mean-value k-point, away from Γ, VASP relaxed 16 defect structures with PBEsol, and then, with r²SCAN+rVV10, the best at each charge that the defect held. A relaxation stops, often at its first step in the second functional, once it is predicted to gain under 4 meV more in the first or 8 meV in the second, and that gain is counted. One that runs out of steps may have up to 50 meV left. The size correction (after Kumagai and Oba) uses a static permittivity of 8 to 20 by axis. Of two sites it is on the one that is lowest at a charge of 0, by 0.00 eV in PBEsol. Its other charges were started only there, and on another site its levels may differ.", "An electron that might trap itself beside it wasn't sought. Only the nearest neighbours are listed, so longer bonds may be left out.", "The remaining notes are on the crystal's structure and ground state.", "Without spin–orbit coupling, a narrow gap in r²SCAN+rVV10 of a compound of Sb, Te, Hg or Tl can be too wide as well as too narrow.", "With spin–orbit coupling a gap in r²SCAN+rVV10 is usually too narrow, so it needn't be nearer the real one than the gap without."], "values": {"host_band_gap_eV": 1.1, "stable_charges": [0], "transition_levels": []}, "structure": {"cell": {"a": 7.067, "b": 12.245, "c": 7.675, "beta": 107.58}, "sites": [["In", "4g", 0, 0.1669, 0], ["Si", "4i", 0.4477, 0, 0.8418], ["Te", "4i", 0.2461, 0, 0.2591], ["Te", "8j", 0.2449, 0.1696, 0.7413]], "relaxed_in": "r²SCAN+rVV10", "starting_structure": "a calculated one from the Alexandria database"}, "ground_state": {"method": "r²SCAN+rVV10", "program": "our DFT code", "energy_above_hull_meV_per_atom": 0, "magnetic_order": "none"}, "notes_on_the_results": {"notes": ["VASP then ran HSE06 on one of the defect's structures and on the perfect cell, with the atoms held. Those are the states that were stable in r²SCAN or might become so, and the hybrid hasn't tested any other charge. The valence-band top is the perfect cell's highest level, moved by r²SCAN's step from its k-point to the true top, and the gap of 1.1 eV is HSE06's by our DFT code. These values leave out spin–orbit coupling, which narrows the ground state's gap by 0.14 eV.", "The defect is neutral at every Fermi level, with no level found in the gap. No positive state was found to be stable in the gap. No negative state was found to be stable in the gap.", "Counting from the valence-band top, the study from r²SCAN+rVV10's energies, in the same gap, has no level in the gap.", "At a charge of 0, it has 1 Si at 2.30 Å and 2 In at 2.86 Å, where Te had 1 Si at 2.51 Å and 2 In at 3.00 Å."], "on_the_method": {"known_error": "This sort of defect wasn't checked systematically, but donors' levels deeper than 0.1 eV were 0.3 eV from measured ones on average, and anion vacancies' 0.5 eV."}}, "run_times": {"this_property": ["Our DFT code, r²SCAN single point, 2 runs (10 atoms): 6 s (30 k-points) and 16 s (135 k-points) on 4 vCPUs (AMD EPYC).", "Our DFT code, r²SCAN single point with band energies (10 atoms, 80 k-points, bands at 131 k-points): 10 s on 16 vCPUs (AMD EPYC).", "Our DFT code, r²SCAN single point with band energies, 2 runs (10 atoms, 80 k-points): 12 s (bands at 35 k-points) and 12 s (bands at 30 k-points) on 4 vCPUs (AMD EPYC).", "Our DFT code, HSE06 single point with band energies (10 atoms, 48 k-points, bands at 5 k-points): 2.3 min on 16 vCPUs (AMD EPYC).", "Our DFT code, r²SCAN single point with band energies (10 atoms, 4×4×4 k-mesh, bands at 4 k-points): 12 s on 4 vCPUs (AMD EPYC).", "Our DFT code, r²SCAN DFPT Γ-point phonons, permittivity and Born charges with their ground state (10 atoms, 80 k-points, 7×7×7 k-mesh for the density and further k-points of its own for the field's response): 2.3 min on 16 vCPUs (AMD EPYC).", "pydefect, finite-size charge corrections, 12 runs: 2 s each on 4 vCPUs (AMD EPYC), summing to 24 s.", "Its runs, timed or not, include those on the perfect crystal, and the semilocal search for the defect's structures."]}}